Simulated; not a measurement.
{"formula": "BaCeZn2Si2", "space_group": "P-3m1", "property": "Bader charges", "method": {"name": "r²SCAN, with Bader's analysis of the density", "program": "our DFT code", "known_error": "In our tests on over 100 crystals, our DFT code's and VASP's mean charges of an element differed by 0.01 e in the median, and by about 0.3 e at most, in perchlorates, where our DFT code's match a calculation with all the electrons."}, "notes": ["A Bader charge is not an oxidation state: in a salt it's usually smaller, and in an alloy it also counts how the atoms share the space.", "Our own script averages the atoms' charges, and gives any maximum of the density on a bond between two like atoms of a non-metal or metalloid to those atoms.", "Electrons between the atoms, as in an electride, count as an atom's unless the density has a maximum there.", "The remaining notes are on the crystal's structure and ground state.", "r²SCAN leaves the 4f electron of trivalent Ce at the Fermi level, which can make an insulator a metal. A partly filled 4f shell has several states in r²SCAN, and a calculation can end in one that is up to 0.1 eV per atom above the lowest.", "r²SCAN can give a metal moments that are too large, or that the real one lacks, and can choose the wrong order."], "caution": "The crystal's structure or ground state is in some doubt; see the notes after the results.", "structure": {"cell": {"a": 4.251, "c": 9.236}, "sites": [["Ba", "1a", 0, 0, 0], ["Ce", "1b", 0, 0, 0.5], ["Zn", "2d", "1/3", "2/3", 0.2786], ["Si", "2d", "1/3", "2/3", 0.7229]], "relaxed_in": "r²SCAN", "starting_structure": "a calculated one from the Open Quantum Materials Database"}, "values": {"mean_charges_e": {"Ba": 1.22, "Ce": 1.48, "Zn": -0.29, "Si": -1.07}, "mean_basin_volumes_Å3": {"Ba": 28.9, "Ce": 21.9, "Zn": 19.7, "Si": 27.2}}, "ground_state": {"method": "r²SCAN", "program": "our DFT code", "energy_above_hull_meV_per_atom": 0, "magnetic_order": "antiferromagnetic", "kind_of_order_is_decided_in_this_method": false}, "notes_on_the_results": {"notes": ["The remaining notes are on the crystal's structure and ground state.", "The magnetic order is undecided, since the lowest states are too close to rank with confidence."]}, "run_times": {"this_property": ["Our DFT code, r²SCAN single point with Bader charges (24 atoms, 216 k-points, spin-polarised): 3.3 min on 16 vCPUs (Intel Xeon)."]}}